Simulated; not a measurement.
{"formula": "Sc6CuSn2", "space_group": "P-62m", "property": "a calculation that gave no result", "of": {"calculation": "magnetocrystalline anisotropy", "settings": {"functional": "r2SCAN", "self-consistent": false}}, "method": {"name": "magnetocrystalline anisotropy, for the crystal as relaxed in r²SCAN", "program": "dft"}, "notes": ["The remaining notes are on the crystal's structure and ground state.", "r²SCAN can give a metal moments that are too large, or that the real one lacks, and can choose the wrong order."], "structure": {"cell": {"a": 7.863, "c": 3.772}, "sites": [["Sc", "3f", 0.4, 0, 0], ["Sc", "3g", 0.7571, 0, 0.5], ["Cu", "1a", 0, 0, 0], ["Sn", "2d", "1/3", "2/3", 0.5]], "relaxed_in": "r²SCAN", "starting_structure": "a calculated one from the Alexandria database"}, "ground_state": {"method": "r²SCAN", "program": "dft", "energy_above_hull_meV_per_atom": 27, "magnetic_order": "ferromagnetic"}, "notes_on_the_results": {"notes": ["The anisotropy is not settled, since the spins' response to spin–orbit coupling could not be solved."]}, "run_times": {"this_calculation": ["r²SCAN single point with force-theorem magnetic anisotropy, stopped by an error (9 atoms, 250 k-points, spin-polarised): 50 s on 16 vCPUs (AMD EPYC)."]}}